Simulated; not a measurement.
{"formula": "ZnS", "space_group": "P6_3mc", "property": "point defect", "of": {"defect": "Al on Zn's site", "site": ["Zn", "2a", 0, 0, 0.2002]}, "method": {"name": "r²SCAN supercell at one k-point, searched from several starting structures in PBEsol, corrected for its size, and set against HSE06's band edges", "program": "VASP 6.6.1, with our DFT code for the band edges and the permittivity, and pydefect 0.10.1 for the correction", "known_error": "Twenty donors' levels were 0.15 eV from measured ones on average, but the seven deeper than 0.1 eV were 0.4 off and the worst 1.4; formation energies were 0.5 eV off for Schottky and Frenkel pairs, nearly all in halides, and a like calculation of neutral oxygen vacancies was 0.8 eV off."}, "notes": ["The remaining notes are on the crystal's structure and ground state.", "The gap in r²SCAN is typically 20 to 30% too narrow, by our tests."], "caution": "Some of these results are doubtful; see the notes after them.", "values": {"host_band_gap_eV": 3.38, "stable_charges": [1, 0], "transition_levels": [{"charges": "+1/0", "above_valence_band_eV": 3.34, "below_conduction_band_eV": 0.04, "kind": "shallow donor"}], "formation_energy_with_fermi_level_at_valence_band_top_eV": {"+1": -2.04, "0": 1.3, "-1": 5.17}, "formation_energy_with_fermi_level_in_mid_gap_eV": -0.35, "growth_for_these_energies": {"favours_the_defect": "most", "chemical_potentials_from_elements_at_0_K_eV": {"Al": -0.29, "Zn": 0.0}, "in_equilibrium_with": ["elemental Zn", "solid ZnAl₂S₄ from the Materials Project"]}}, "measured": ["Measured on ZnS (phase not stated): defect level below the conduction band 74 meV (for Al, donor, cation site).", "Measured on ZnS (phase not stated): defect level below the conduction band 100 meV (for Al, donor).", "Measured on ZnS (phase not stated): defect level below the conduction band 0.1 eV (for Al, donor, Al on Zn site).", "Measured on ZnS (phase not stated): defect level below the conduction band 0.1 eV (for Al, donor, approximate).", "Measured on ZnS (phase not stated): defect level below the conduction band 180 meV (for Al, donor)."], "structure": {"cell": {"a": 3.811, "c": 31.137}, "sites": [["Zn", "2a", 0, 0, 0], ["Zn", "2a", 0, 0, 0.2002], ["Zn", "2b", "1/3", "2/3", 0.1001], ["Zn", "2b", "1/3", "2/3", 0.4001], ["Zn", "2b", "1/3", "2/3", 0.8001], ["S", "2a", 0, 0, 0.0749], ["S", "2a", 0, 0, 0.2751], ["S", "2b", "1/3", "2/3", 0.1752], ["S", "2b", "1/3", "2/3", 0.475], ["S", "2b", "1/3", "2/3", 0.8751]], "relaxed_in": "r²SCAN", "starting_structure": "a measured one from the Crystallography Open Database"}, "ground_state": {"method": "r²SCAN", "program": "our DFT code", "energy_above_hull_meV_per_atom": 0, "magnetic_order": "none"}, "notes_on_the_results": {"notes": ["Charges from +1 to −1 were calculated, in a supercell of 180 atoms whose images lie 11.4 Å apart. There, at one mean-value k-point, away from Γ, VASP relaxed 13 defect structures with PBEsol, and then, with r²SCAN, the best at each charge that the defect held. A relaxation stops, often at its first step in the second functional, once it is predicted to gain under 4 meV more in the first or 8 meV in the second, and that gain is counted. One that runs out of steps may have up to 50 meV left. The size correction (after Kumagai and Oba) uses a static permittivity of 8.5 to 8.6 by axis. Of three sites it is on the one that is lowest at a charge of +1, by 0.02 and 0.03 eV in PBEsol. Its other charges were started only there, and on another site its levels may differ. Of the five sites that Zn has, only three were calculated.", "Aligned by the mean electrostatic potential, HSE06's valence-band top lies 0.46 eV below r²SCAN's, and its conduction-band bottom 0.20 eV above r²SCAN's, whose gap is 2.72 eV with the supercell's settings. Unless it is said below, a deep level stays put while those edges move, so its depth changes by that edge's shift.", "The level (+1/0) is shallow: no deeper state of its electron was found by a search that began in PBEsol, and a hydrogen-like model with a calculated band mass of 0.2 free-electron masses binds it by roughly 0.038 eV. No negative state was found to be stable in the gap (though the crossing (+1/−1) lies only 0.22 eV inside the conduction band).", "At a charge of +1, it has 4 S at 2.27 Å, where Zn had 4 S at 2.33 Å.", "At a charge of −1 it or the atoms near it can rearrange, but the best such structure that was found misses being stable by 0.48 eV where it comes nearest: it has 4 S at 2.34 to 2.59 Å and 1 Zn at 2.42 Å, where Zn had 4 S at 2.33 Å, and lies 0.5 Å off the site, and one Zn atom has moved 1.2 Å towards the defect's site.", "At a charge of −1 the extra electrons spread widely from each of the search's usual starting structures that settled in PBEsol, whose conduction band lies too low. So four distorted starting structures were relaxed again at a k-point where that band lies 0.76 eV higher. The lowest structure that kept those electrons localised was relaxed in r²SCAN at the usual k-point, and kept them there too.", "With the Fermi level less than 2.04 eV above the valence-band top its energy is below zero, so it would form until it had pushed the Fermi level back.", "Only the nearest neighbours are listed, so longer bonds may be left out. HSE06 often makes so wide a gap too narrow, by a few tenths of an eV or, in the widest, by over 2 eV, so levels may lie further from one edge or both than is given, and one just inside the true gap may be missed. The edges' error also passes into the formation energies of charged states, and of those with a shallow or localised carrier.", "Another form of this crystal is 1 meV per atom lower, so this one may be unstable to a distortion that this supercell can't hold."]}, "run_times": {"this_property": ["Our DFT code, r²SCAN single point (20 atoms, 36 k-points): 9 s on 4 vCPUs (AMD EPYC).", "Our DFT code, HSE06 single point (20 atoms, 36 k-points): 36 s on 16 vCPUs (AMD EPYC).", "Our DFT code, r²SCAN single point with band energies (20 atoms, 64 k-points, bands at 4 k-points): 15 s on 4 vCPUs (AMD EPYC).", "Our DFT code, r²SCAN DFPT Γ-point phonons, permittivity and Born charges with their ground state (20 atoms, 49 k-points, further k-points of its own for the field's response): 92 s on 16 vCPUs (AMD EPYC).", "pydefect, finite-size charge corrections, 17 runs: 2 to 8 s each on 4 vCPUs, summing to 62 s.", "Its runs, timed or not, include those on the perfect crystal, and any on an element, but not those behind its hull of competing phases."]}}